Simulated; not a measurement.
{"formula": "BaAg2CuV2O8", "space_group": "P-1", "property": "vacancy", "of": {"defect": "Cu vacancy", "charge": 0}, "method": {"name": "r²SCAN supercell, relaxed in a fixed cell", "program": "dft", "known_error": "In 25 pure metals the vacancy's energy was 0.3 eV from the measured one on average and up to 1.1 eV off, and five vacancies other than O's in compounds with a gap were 0.2 to 1.1 eV too low; no alloy or metallic compound was checked, and of magnetic compounds only two oxides, whose O vacancies were 0.3 and 0.9 eV too high."}, "notes": ["Only the neutral defect was calculated, though in a crystal with a gap a charged one may cost less.", "An element's sites are numbered in the order in which the structure lists them.", "The remaining notes are on the crystal's structure and ground state.", "r²SCAN binds monovalent Cu in oxides too weakly against divalent Cu and the metal, by about 0.1 eV for each Cu atom in our test against measurement. So it makes Cu₂O unstable against CuO and Cu, though the real one is stable.", "r²SCAN can choose the wrong magnetic order, or give one to a crystal that really has none."], "caution": "The crystal's structure or ground state is in some doubt; see the notes after the results.", "structure": {"cell": {"a": 5.396, "b": 5.629, "c": 14.25, "alpha": 95.94, "beta": 90.85, "gamma": 117.09}, "sites": [["Ag", "2i", 0.2887, 0.5939, 0.0906], ["Ag", "2i", 0.3328, 0.6789, 0.5906], ["Ba", "2i", 0.0527, 0.0715, 0.7521], ["Cu", "1a", 0, 0, 0], ["Cu", "1b", 0, 0, 0.5], ["V", "2i", 0.3344, 0.6741, 0.3723], ["V", "2i", 0.3713, 0.7428, 0.875], ["O", "2i", 0.0746, 0.7512, 0.4153], ["O", "2i", 0.1831, 0.4551, 0.9242], ["O", "2i", 0.2586, 0.3542, 0.3902], ["O", "2i", 0.2811, 0.992, 0.9171], ["O", "2i", 0.2692, 0.1498, 0.1071], ["O", "2i", 0.2848, 0.6697, 0.7583], ["O", "2i", 0.3344, 0.0931, 0.5786], ["O", "2i", 0.3484, 0.7085, 0.2558]], "relaxed_in": "r²SCAN", "starting_structure": "a calculated one from the Materials Project"}, "values": {"formation_energy_with_its_atom_put_in_its_element_eV": null, "element_as": null, "change_of_net_moment_muB": null}, "ground_state": {"method": "r²SCAN", "program": "dft", "energy_above_hull_meV_per_atom": 13, "magnetic_order": "antiferromagnetic"}, "notes_on_the_results": {"notes": ["Its energy isn't settled. It changes the moments of atoms over 5.0 Å away by up to 0.6 μB, so the supercell has left the crystal's magnetic state. In a supercell of 112 atoms that repeats every 10.8 Å, the calculation gave 3.03 eV for the vacancy on Cu1, against fcc Cu (space group Fm-3m). The cell's net moment changed by 1.00 μB. A lone vacancy's energy in this crystal may be very different, so nothing here counts as a value. A learned potential (PET-OMat) gave DFT its first guess. Six further starting structures for DFT had a new bond between two of the vacancy's anions. Those gave no clearly lower form.", "The remaining notes are on the crystal's structure and ground state.", "Without a U, the gap in r²SCAN of a compound with moments on an open d shell can be several times too narrow."]}, "run_times": {"this_property": ["The learned potential PET-OMat, relaxations of a supercell with a vacancy (111 atoms, 2 defect positions): 3.7 min on 16 vCPUs (Intel Xeon).", "r²SCAN relaxation in a fixed cell, 10 runs (4 k-points, spin-polarised): from 76 s (111 atoms, 7 steps) to 4.5 min (111 atoms, 20 steps) on 16 vCPUs (AMD EPYC), summing to 24 min.", "r²SCAN single point, 10 runs (spin-polarised): from 36 s (56 atoms, 36 k-points) to 3.7 min (111 atoms, 18 k-points) on 16 vCPUs (AMD EPYC), summing to 15 min.", "r²SCAN single point (56 atoms, 8 k-points, spin-polarised): 90 s on 4 vCPUs (Intel Xeon Platinum 8488C).", "Together these used 12 vCPU-hours.", "Its runs, timed or not, include those on the perfect crystal, but not any shared ones behind its element's energy."]}}